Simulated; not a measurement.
{"formula": "RbNaCN2", "space_group": "P2/c", "property": "Bader charges", "method": {"name": "r²SCAN, with Bader's analysis of the density", "program": "our DFT code", "known_error": "In our tests on over 100 crystals, our DFT code's and VASP's mean charges of an element differed by 0.01 e in the median, and by about 0.3 e at most, in perchlorates, where our DFT code's match a calculation with all the electrons."}, "notes": ["A Bader charge is not an oxidation state: in a salt it's usually smaller, and in an alloy it also counts how the atoms share the space.", "Our own script averages the atoms' charges, and gives any maximum of the density on a bond between two like atoms of a non-metal or metalloid to those atoms.", "The remaining notes are on the crystal's structure and ground state.", "The gap in r²SCAN is typically 20 to 30% too narrow, by our tests."], "values": {"mean_charges_e": {"Rb": 0.84, "Na": 0.87, "C": 1.54, "N": -1.62}, "mean_basin_volumes_Å3": {"Rb": 28.0, "Na": 8.8, "C": 7.1, "N": 21.2}}, "structure": {"cell": {"a": 6.137, "b": 4.114, "c": 7.037, "beta": 103.52}, "sites": [["Rb", "2e", 0, 0.2252, 0.25], ["Na", "2f", 0.5, 0.9558, 0.25], ["C", "2b", 0.5, 0.5, 0], ["N", "4g", 0.3307, 0.331, 0.9896]], "relaxed_in": "r²SCAN", "starting_structure": "a calculated one from the Alexandria database"}, "ground_state": {"method": "r²SCAN", "program": "our DFT code", "energy_above_hull_meV_per_atom": 49, "magnetic_order": "none"}, "run_times": {"this_property": ["Our DFT code, r²SCAN single point with Bader charges (10 atoms, 240 k-points): 20 s on 4 vCPUs (Intel Xeon)."]}}